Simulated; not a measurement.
{"formula": "UGeI6", "space_group": "C2/m", "property": "effective masses", "method": {"name": "r²SCAN+rVV10 without spin–orbit coupling or phonons, as the bare bands' conductivity masses, averaged over each edge's carriers at 300 K", "program": "The DFT code and BoltzTraP2 26.3.1"}, "notes": ["A carrier's mass is the harmonic mean over directions.", "The distance to the next band is the least at one k-point, among the states within 0.1 eV of the edge.", "The moments are held in their order, which a real crystal may have lost at 300 K. Another order, even of nearly the same energy, can halve or double a heavy mass.", "In reality an actinide's 5f bands are much changed by spin–orbit coupling and by correlation, which are left out, so the figures for any edge that is made of them are only a rough guide.", "The remaining notes are on the crystal's structure and ground state.", "A partly filled 5f shell has several states in r²SCAN, and a calculation can end in one that is up to 0.1 eV per atom above the lowest, with another gap and another ranking of the magnetic orders.", "The ground state's moments on uranium are the spins alone, without the orbital moments that spin–orbit coupling brings. The real moments on uranium, and their order, may be quite different, or they may vanish.", "r²SCAN puts the filled 5f levels of uranium too high and the empty ones too low, so the real gap may be much wider than r²SCAN's, as it was by 1.5 to 2 eV in our tests of three dioxides.", "The ground state leaves out spin–orbit coupling, which may narrow its gap.", "r²SCAN+rVV10 can choose the wrong magnetic order, or give one to a crystal that really has none."], "caution": "Some of these results are doubtful; see the notes after them.", "values": {"electron_mass_mₑ": 12, "electron_masses_by_direction_mₑ": {"at 18° from a": 6.8, "along b": 13, "at 18° from the normal to the ab plane": 39}, "electron_mass_within_layers_mₑ": 12, "electron_density_of_states_mass_mₑ": 16, "effective_density_of_conduction_states_at_300_K_per_cm3": 1.6e+21, "distance_to_the_next_conduction_band_of_its_spin_eV": 0.0, "hole_mass_mₑ": 4.1, "hole_masses_by_direction_mₑ": {"at 4° from a": 2.1, "at 4° from the normal to the ab plane": 6.4, "along b": 8.8}, "hole_mass_within_layers_mₑ": 3.2, "hole_density_of_states_mass_mₑ": 3.2, "effective_density_of_valence_states_at_300_K_per_cm3": 1.4e+20, "distance_to_the_next_valence_band_of_its_spin_eV": 0.06}, "structure": {"cell": {"a": 7.36, "b": 12.649, "c": 7.399, "beta": 108.21}, "sites": [["U", "2a", 0, 0, 0], ["Ge", "2d", 0, 0.5, 0.5], ["I", "4i", 0.2512, 0, 0.7517], ["I", "8j", 0.2513, 0.1641, 0.2547]], "relaxed_in": "r²SCAN+rVV10", "starting_structure": "a calculated one from the Alexandria database"}, "ground_state": {"method": "r²SCAN+rVV10", "program": "dft", "energy_above_hull_meV_per_atom": 25, "magnetic_order": "antiferromagnetic", "kind_of_order_is_decided_in_this_method": false}, "notes_on_the_results": {"notes": ["The gap of these bands, 0.87 eV, is well under HSE06's, 2.02, so their edges may be other states than the real ones, or have other shapes.", "The magnetic cell is twice as large as the crystal's primitive cell. That folds the bands, so the next band can be the same one, brought from another wavevector.", "A check of the slopes at some points suggests that the interpolation makes the electrons about 10% too heavy.", "The remaining notes are on the crystal's structure and ground state.", "The magnetic order is undecided, since the lowest states are too close to rank with confidence."], "on_the_method": {"known_error": "We have no test on magnets or on bands as narrow as its electrons' and holes', whose masses depend strongly on the functional, and whose real carriers often hop as small polarons."}}, "run_times": {"this_property": ["r²SCAN+rVV10 single point with band energies, 8 runs (16 atoms, 60 k-points, spin-polarised): from 18 s (bands at 1 k-point) to 5.8 min (bands at 320 k-points) on 16 vCPUs, summing to 22 min.", "BoltzTraP2, band interpolation and Boltzmann transport (16 atoms, 10 bands, 252 irreducible k-points): 5 s on 4 vCPUs (AMD EPYC).", "Together these used 5.8 vCPU-hours."]}}